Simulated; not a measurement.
{"formula": "Sc2HfAlN", "space_group": "P4/mmm", "property": "relaxed structure and formation energy", "method": {"name": "r²SCAN", "program": "dft", "known_error": "On compounds other than oxides and halides in our tests, it missed measured formation enthalpies by 0.06 eV per atom and volumes by 1.6% on average. Its competing phases and elements may have used any of our builds. Put on one zero, their energies agreed within 0.13 meV per atom in nine of ten, but about one magnetic run in fifty ended in another state."}, "notes": ["A learned potential took the relaxation's first steps, and DFT finished it. No distortion of lower symmetry was looked for, except any that an order of spins or orbitals brings, so the crystal may be unstable against one.", "The values with spin–orbit coupling rest on a further run, with no atom moved. All the others leave it out.", "The hull is built from a list of measured and predicted phases of these elements, in the same method. Most of those were relaxed by a learned potential and then loosely by DFT, which in a few left the potential's cell as it was.", "In our tests the cohesive energies of 22 transition metals missed by 0.4 eV per atom on average, and a compound carries its elements' errors in proportion.", "The states at the Fermi level are averaged over about 0.1 eV.", "Our list of phases has no other structure of this formula, so none was compared."], "values": {"formation_energy_eV_per_atom": -1.085, "energy_above_hull_meV_per_atom": 63, "cohesive_energy_eV_per_atom": 5.64, "band_gap_eV": 0.0, "states_at_fermi_level_per_eV_per_atom": 0.49, "unenhanced_sommerfeld_coefficient_mJ_per_K2_per_mol_of_atoms": 1.16, "density_g_per_cm3": 6.08, "volume_Å3_per_atom": 16.9, "magnetic_order": "none", "formation_energy_with_spin_orbit_eV_per_atom": -1.084, "band_gap_with_spin_orbit_eV": 0.0, "states_at_fermi_level_with_spin_orbit_per_eV_per_atom": 0.5, "dimensions_of_bonding": 3, "is_polar": false, "nearest_neighbours_Å": {"Hf–N": 2.19, "Sc–N": 2.19, "Hf–Al": 3.1}, "neighbours": {"Sc": "2 N at 2.19 Å (180° apart), 4 Sc at 3.10 Å, 4 Hf at 3.10 Å and 4 Al at 3.10 Å", "Hf": "2 N at 2.19 Å (180° apart), 4 Al at 3.10 Å and 8 Sc at 3.10 Å", "Al": "4 Hf at 3.10 Å and 8 Sc at 3.10 Å [cuboctahedron]", "N": "4 Sc at 2.19 Å and 2 Hf at 2.19 Å [NSc₄Hf₂ octahedron]"}, "lowest_mixture_of_other_formulas": [{"formula": "Sc3AlN", "space_group": "Pm-3m", "share_of_atoms": 0.667, "formation_energy_eV_per_atom": -1.197, "structure_is_by_analogy": true}, {"formula": "Hf3AlN", "space_group": "Cmcm", "share_of_atoms": 0.333, "formation_energy_eV_per_atom": -1.051, "structure_is_from": "the Materials Project"}], "energy_above_that_mixture_meV_per_atom": 63}, "structure": {"cell": {"a": 4.387, "c": 4.389}, "sites": [["Sc", "2e", 0, 0.5, 0.5], ["Hf", "1a", 0, 0, 0], ["Al", "1c", 0.5, 0.5, 0], ["N", "1b", 0, 0, 0.5]], "relaxed_in": "r²SCAN", "before_relaxation": {"source": "a calculated one from the Alexandria database", "space_group": "P4/mmm", "cell": {"a": 4.407, "c": 4.401}, "sites": [["Sc", "2e", 0, 0.5, 0.5], ["Hf", "1a", 0, 0, 0], ["Al", "1c", 0.5, 0.5, 0], ["N", "1b", 0, 0, 0.5]]}}, "notes_on_the_results": {"notes": ["The formation energy is relative to hcp Sc (ferromagnetic in r²SCAN, unlike the real metal; the moments lower that metal by about 40 meV per Sc atom), hcp Hf, fcc Al and N₂ molecules.", "No lower state came from starting with parallel spins."]}, "run_times": {"relaxation_and_ground_state": ["The learned potential PET-MAD, first guess at the structure, which DFT may not use (5 atoms): 16 s on 4 vCPUs (AMD EPYC).", "r²SCAN single point, 5 runs (5 atoms): from 6 s (360 k-points, light settings) to 9 s (360 k-points, spin-polarised, light settings) on 4 vCPUs (AMD EPYC), summing to 41 s.", "r²SCAN relaxation (5 atoms, 432 k-points, 4 steps): 11 s on 4 vCPUs (AMD EPYC).", "r²SCAN single point with band energies (5 atoms, 500 k-points, bands at 249 k-points): 11 s on 4 vCPUs (AMD EPYC).", "r²SCAN single point with density of states (5 atoms, 250 k-points, 2,000-point k-mesh for the density of states): 8 s on 4 vCPUs (AMD EPYC).", "r²SCAN+SOC single point with density of states (5 atoms, 250 k-points, 2,000-point k-mesh for the density of states): 9 s on 16 vCPUs (AMD EPYC).", "Together these used 8.2 vCPU-minutes."]}}